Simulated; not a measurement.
{"kind": "the pinning of a ferroelectric domain wall by a point defect", "material": "Hf₀.₅Zr₀.₅O₂ (ordered, in planes that alternate along c)", "phase": "the polar orthorhombic phase (Pca2₁), with its long axis a, its polar and spacer layers of oxygen stacked along b, and its polar axis c. Its non-polar parent is taken as the cubic fluorite", "condition": "on its own relaxed lattice", "wall": "180° wall on (110), with the tetragonal pattern reversed and the polar layers in register", "domains": "B is A under the operation (a,b,−c) about a cation's site of the cubic fluorite. The tetragonal pattern is the oxygen columns' alternating shift along a.", "route": "As the wall moves, the threefold oxygens pass through the cations' plane, into the next tetrahedron along c.", "defect": "Si in place of Hf, neutral", "site": "at (0, 0, 0) of the non-polar parent's cell", "method": "Plane-wave PAW DFT at 0 K, with no applied field and no zero-point energy, in our DFT code, whose builds are named with the runs below. The main method is r²SCAN+rVV10, on whose forces the structures were relaxed. The periodic cell has 216 sites and two walls, and is 33 Å long. Its vectors are held at the clean cell's, midway through a step. The defect repeats every 8.9 Å along the wall, one to 74 Å², and every energy is for that area. One wall was put at 4 places, 3.6 Å apart. At each, the defect began on its own site, wherever the switching had carried that, and its diffusion wasn't searched. Deep in a domain the defect lies 10.0 Å or more from either wall. Each time DFT relaxed it, the learned potential PET-MAD then relaxed 11 shaken copies, and DFT tried the lowest other forms that it found, and those from the wall's other places, if any. PET-MAD also relaxed up to 8 starts each time with one nearby oxygen moved by about 1 Å. DFT tried up to three low forms from those, and any like forms from the other places, short of a hop, which lowered none of the structures. A wall's stated distance leaves out any slide or lean of under a fifth of a step. At its lowest place, the host's moves and any empty site count from a clean cell whose wall lies only about there, which can shift them by 0.1 Å or more. A climbing elastic band joins each place to the next. It began on the clean wall's path, and on another too where PET-MAD found a lower one from other orders of the moving rows. Those bands passed a lower form, which was relaxed as a further place, without shaken copies. Its band was split there, and the parts were relaxed again. So no one barrier is given for the step through the defect. The values in r²SCAN, PBEsol, LDA and HSE06 are single points on the main method's structures, stretched to each one's own lattice, which tend to agree better than separate relaxations would. Our DFT code's energies are on a shifted 2×2×1 k-mesh, at a cutoff of 540 eV (510 in HSE06). Its search for lower electronic states was on for each of those points, which were closed shells, without spin.", "numerical_checks": "For 55 cases in AlN, GaN and ZnO, a cell of 1.5 or 2 times the area, with longer columns, changed 54 bindings by 0.012 eV on average (7% of their mean size, and 0.15 eV at most, though some under 0.04 eV rose by half or more), and one by 0.22 eV, or 46% (GaN's N vacancy with a charge of +3, which took another form in the wider cell). But the barrier through the defect, less the clean wall's, fell in 46 of the 47 that have one, on average by about 100% of its mean size, and in nine enough to change its sign. For three defects in PbTiO₃, at 2.25 times the area, those two changes were 27% and 87%. For six at HfO₂'s Pbca wall, at twice the area, they were 7% and 104%, and for a charged vacancy the second changed sign. At another of HfO₂'s (010) walls three bindings fell by 8 to 38%, most for a charged vacancy that had held the wall partway through a step. So barriers, and such bindings, hold only for the cell that is named. Other walls of fluorites, and the niobates, hadn't been compared so. In 16 cases VASP's bindings on the same structures differed by 4% on average. Three times as many shaken copies changed none of 15 defects in AlN, HfO₂ and PbTiO₃ by over 1 meV, but shakes can miss a lower form altogether. Only fluorites can have had such starts, and the method says if they did. ", "series": ["The 180° wall on (110), with the tetragonal pattern reversed and the polar layers in register, moving so that the threefold oxygens pass through the cations' plane, into the next tetrahedron along c, in Hf₀.₅Zr₀.₅O₂ (ordered, in planes that alternate along c), on its own relaxed lattice, with a defect at (0, 0, 0) of the non-polar parent's cell, in a supercell of 216 sites, changing the defect", "The 180° wall on (110), with the tetragonal pattern reversed and the polar layers in register, moving so that the threefold oxygens pass through the cations' plane, into the next tetrahedron along c, with Si in place of a cation, neutral, at (0, 0, 0) of the non-polar parent's cell, in a supercell of 216 sites, changing the crystal"], "lab_check": "No measured wall energy, barrier or binding energy was found for HfO₂ or ZrO₂, so these values are unchecked. Of the first twelve 180° walls calculated in Hf₀.₅Zr₀.₅O₂, the main method's lowest is the one that is locally Pbca, which is the one that has been imaged (PMC8814215). That is a weak test, since earlier calculations agree. A preprint's line scans find more La at two of HfO₂'s walls than in the domains (arXiv:2603.15041), and our mark, set beforehand, was that La paired with a vacancy binds by over 0.05 eV at more than half of the walls. It does so at four of the six that were calculated, one of them by only 0.07 eV, and the other two give no binding, since the vacancy hops. That too is weak, as it tests only a sign, and our rule for telling a hop was settled after those runs.", "doubts": ["Some of these results are doubtful; see the notes after them."], "frame": "The wall lies in the xy plane, with the domain A above it and B below, and a step moves it upwards, so that B grows. From the non-polar parent, A's cations are shifted against its anions towards +x, and B's towards −x, and at a 90° wall both towards +z as well. A row is a line of atoms along x.", "meanings": "The binding energy is how far the lowest of the wall's places lies below the defect deep in the domain that it prefers. It's about zero or negative for a defect that repels the wall. The highest climb is the largest rise from any place to a later one as the wall passes, where steps beyond those calculated are taken to have the clean barrier.", "binding_energy_eV": {"r²SCAN+rVV10": 0.379, "r²SCAN": 0.382, "PBEsol": 0.339, "LDA": 0.359, "HSE06": 0.432}, "energy_deep_in_B_less_that_deep_in_A_eV": {"r²SCAN+rVV10": 0.0, "r²SCAN": 0.0, "PBEsol": 0.001, "LDA": 0.001, "HSE06": -0.001}, "clean_wall's_barrier_eV": {"r²SCAN+rVV10": 0.245, "r²SCAN": 0.262, "PBEsol": 0.256, "LDA": 0.257, "HSE06": 0.283}, "highest_climb_to_pass_the_defect_upwards_and_downwards_eV": {"r²SCAN+rVV10": [1.01, 0.813], "r²SCAN": [1.092, 0.864], "PBEsol": [0.906, 0.731], "LDA": [0.87, 0.715], "HSE06": [1.164, 0.926]}, "agreement": "The methods agree on the sign of the defect's binding energy to the wall, and span 22% of the largest value. The methods agree on the sign of the highest climb to pass the defect, in the harder direction, less the clean wall's barrier, and span 30% of the largest value.", "as_the_wall_passes": {"states": ["defect deep in A", "wall 6.4 Å below the defect", "top of band 1", "wall 2.8 Å below the defect", "top of band 2", "wall 0.7 Å below the defect", "top of band 3", "wall 0.9 Å above the defect", "top of band 4", "wall 4.5 Å above the defect", "defect deep in B"], "energies_eV": {"r²SCAN+rVV10": [0.0, 0.12, 0.435, -0.217, -0.101, -0.379, 0.632, -0.136, 0.392, 0.158, 0.0], "r²SCAN": [0.0, 0.128, 0.481, -0.188, -0.066, -0.383, 0.709, -0.122, 0.449, 0.193, 0.0], "PBEsol": [0.0, 0.112, 0.392, -0.178, -0.047, -0.339, 0.567, -0.116, 0.391, 0.134, 0.001], "LDA": [0.0, 0.105, 0.356, -0.208, -0.077, -0.359, 0.511, -0.138, 0.34, 0.095, 0.001], "HSE06": [0.0, 0.134, 0.493, -0.197, -0.065, -0.433, 0.731, -0.143, 0.504, 0.212, -0.001]}}, "in_r²SCAN+rVV10": {"clean_wall_energy_mJ_per_m2": 163, "single_domain": {"lattice_Å": {"a": 5.251, "b": 5.039, "c": 5.063}, "change_of_polarisation_as_the_wall_passes_by_Berry_phases_µC_per_cm2": 134.4}, "deep_in_A": {"Si in place of Hf": {"distances_to_the_nearest_counter_ions_Å": [1.71, 1.75, 1.79, 1.86, 1.88, 2.32, 2.92, 3.24], "Bader_charge": 3.28}, "furthest_move_of_a_host_atom": "O, by 0.56 Å"}, "deep_in_B": {"Si in place of Hf": {"distances_to_the_nearest_counter_ions_Å": [1.71, 1.75, 1.79, 1.86, 1.88, 2.33, 2.92, 3.24], "Bader_charge": 3.28}, "furthest_move_of_a_host_atom": "O, by 0.56 Å"}, "at_the_lowest_of_the_wall's_places": {"Si in place of Hf": {"distances_to_the_nearest_counter_ions_Å": [1.7, 1.71, 1.74, 1.79, 1.84, 3.02, 3.09, 3.45], "Bader_charge": 3.29}, "furthest_move_of_a_host_atom": "O, by 0.41 Å"}}, "from_the_last_filled_level_to_the_first_empty_one_on_the_k-mesh_deep_in_A_deep_in_B_and_at_the_lowest_place_eV": {"r²SCAN+rVV10": [4.52, 4.53, 4.47], "HSE06": [5.64, 5.65, 5.6], "with_the_walls_and_no_defect": {"r²SCAN+rVV10": 4.6, "HSE06": 5.71}}, "structure_in_r²SCAN+rVV10": {"about": "The atoms within 3.9 Å of the defect at the lowest of the wall's places, in Å from it.", "atoms": ["Si 0.000 0.000 0.000", "O 0.298 0.223 -1.658", "O -1.579 0.629 -0.193", "O 1.007 1.343 0.467", "O -0.392 -1.746 -0.143", "O -0.467 -0.261 1.762", "Zr -1.890 1.440 1.769", "O 2.112 -0.479 2.101", "Zr -1.689 1.307 -2.162", "O 2.123 -2.227 -0.279", "Zr -1.764 -2.139 1.538", "O -1.122 3.111 0.979", "Hf 0.758 3.410 0.006", "O -0.411 2.984 -1.793", "O -2.219 -0.658 -2.673", "Zr -1.694 -2.468 -1.913", "O -3.042 -0.497 1.921", "O -3.014 -2.023 -0.302", "Hf 0.740 -0.021 3.574", "O 0.240 -2.171 -2.968", "Hf 0.910 -0.365 -3.569", "O 3.726 0.621 -0.151", "O 2.819 -0.640 -2.562", "Hf 0.791 -3.786 0.001", "Zr 3.222 1.295 1.712"]}, "notes_on_the_results": {"doubts": ["The clean barrier in this cell is 20% above that of the same wall in its narrowest cell, for equal areas.", "At its lowest place the wall is partway through a step. Holding it there costs more for a larger area, so the binding depends on the defects' spacing."]}, "run_times": ["r²SCAN+rVV10 relaxation of the unit cell in our DFT code, with starts or steps proposed by the learned potential PET-MAD, and its Berry phases (12 atoms): 55 s on 8 vCPUs (AMD EPYC).", "r²SCAN+rVV10 relaxations and elastic bands of a clean wall in our DFT code, with starts or steps proposed by the learned potential PET-MAD and a rough term for long-range fields (108 atoms): 1,569 s on 16 vCPUs (AMD EPYC).", "r²SCAN+rVV10 single points in our DFT code, with a search for lower electronic states, 3 runs (108 to 216 atoms): 423 to 2,806 s each on 16 vCPUs (AMD EPYC, Intel Xeon).", "r²SCAN+rVV10 relaxations and elastic bands of the clean wall in the defect's cell, in our DFT code, with starts or steps proposed by the learned potential PET-MAD (216 atoms): 3,221 s on 32 vCPUs (AMD EPYC).", "r²SCAN+rVV10 relaxations of the defect with the wall at one place, in our DFT code, with starts or steps proposed by the learned potential PET-MAD, 7 runs (216 atoms): 153 to 1,902 s each on 16 vCPUs (AMD EPYC, Intel Xeon).", "r²SCAN+rVV10 relaxations in our DFT code, where the defect's forms at the wall's places differed, from each other's, 2 runs (216 atoms): 1,117 to 2,137 s each on 16 vCPUs (AMD EPYC, Intel Xeon).", "a search by the learned potential PET-MAD for forms of the defect with one anion moved far, and r²SCAN+rVV10 relaxations in our DFT code of any low ones, 6 runs (216 atoms): 94 to 495 s each on 16 vCPUs (AMD EPYC, Intel Xeon).", "r²SCAN+rVV10 elastic bands of one step of the wall, in our DFT code, with starts or steps proposed by the learned potential PET-MAD, 3 runs (216 atoms): 3,248 to 7,209 s each on 16 vCPUs (AMD EPYC, Intel Xeon).", "r²SCAN+rVV10 elastic band in our DFT code, repeated with more images, with starts or steps proposed by the learned potential PET-MAD, 2 runs (216 atoms): 1,827 to 2,750 s each on 16 vCPUs (AMD EPYC, Intel Xeon).", "r²SCAN relaxation of the unit cell in our DFT code, with starts or steps proposed by the learned potential PET-MAD, and its Berry phases (12 atoms): 61 s on 8 vCPUs (AMD EPYC).", "r²SCAN single points in our DFT code, with a search for lower electronic states, 2 runs (216 atoms): 948 to 2,668 s each on 16 vCPUs (AMD EPYC).", "PBEsol relaxation of the unit cell in our DFT code, with starts or steps proposed by the learned potential PET-MAD, and its Berry phases (12 atoms): 62 s on 8 vCPUs (AMD EPYC).", "PBEsol single points in our DFT code, with a search for lower electronic states, 2 runs (216 atoms): 627 to 825 s each on 16 vCPUs (AMD EPYC, Intel Xeon).", "LDA relaxation of the unit cell in our DFT code, with starts or steps proposed by the learned potential PET-MAD, and its Berry phases (12 atoms): 55 s on 8 vCPUs (AMD EPYC).", "LDA single points in our DFT code, with a search for lower electronic states, 2 runs (216 atoms): 319 to 1,203 s each on 16 vCPUs (Intel Xeon).", "HSE06 relaxation of the unit cell in our DFT code, with starts or steps proposed by the learned potential PET-MAD (12 atoms): 60 s on 8 vCPUs (AMD EPYC).", "HSE06 single points in our DFT code, with a search for lower electronic states (216 atoms): 140 s on one H100.", "HSE06 single points in our DFT code, with a search for lower electronic states (216 atoms): 14,168 s on 32 vCPUs (Intel Xeon)."]}